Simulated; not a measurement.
{"what": "the Si 2p and O 1s XPS lines at a defect", "defect": "a dangling bond on Si, backed by three Si", "place": "1.1 Å into the Si from interface 1, the upper (001) face of Si under SiO₂", "stack": "HfO₂/nitrided SiO₂ on Si(001)", "series": ["XPS lines: the dangling bonds of one stack, in a stack of HfO₂/nitrided SiO₂ on Si(001)"], "model": "The clean cell has 291 atoms and is 10.9 × 10.9 Å in the plane. It repeats 16 Å of Si, 6 Å of amorphous SiO₂, 11 Å of amorphous HfO₂ and 6 Å of amorphous SiO₂, with no vacuum. The cell is a periodic stack of 16 Å of Si(001), at its own r²SCAN lattice in the plane, and 11 Å of amorphous HfO₂, of about 9.5 g/cm³, with 6 Å of amorphous SiO₂ between them on each side. Each SiO₂ layer was melted with four N atoms (3.4×10¹⁴ cm⁻²) among its 14 Si, and all ended within about 2 Å of the HfO₂, bonded to both Si and Hf. The band edges are taken as the pure oxides'. The channel's two faces have 24 Si–O and 4 Si–H bonds, and 2 Si–Si between their own atoms. The film has just enough oxygen to close every shell. The learned potentials NEP89 and PET-MAD melted the film and cooled it over about 160 ps, with restraints that kept the faces' chosen bonds, the layers and a small dipole, and kept it from crystallising. It was chosen from several such quenches for a clean gap and a weak field in the channel, in r²SCAN. r²SCAN made and undid 72 defects in it, to let it settle, and relaxed its atoms and its period. A real interface has many local structures, and this is only one model.", "method": "XPS binding energies by ΔSCF in VASP 6.6.1, with plane waves to 420 eV and PAW potentials, in the screened hybrid HSE06, the meta-GGA r²SCAN and the GGA PBEsol, each self-consistent. A binding energy is the total energy with one core electron taken from one atom, less the ground state's, with the atoms held. The valence electrons relax about the hole. The hole is spherical and has no spin, and the other core electrons are frozen, so there are no multiplets, spin–orbit splittings, satellites or widths. The structures were relaxed beforehand in our DFT code's HSE06. The runs have the one k-point (¼, ¼, ¼). The electron leaves the cell, and the hole's periodic images are removed by this study's own solution of Komsa and Pasquarello's model, with the layers' calculated optical permittivities. That leaves a lone hole at its nearest interface, with the thick layer on each side going on for ever, and with any layer of under 8.5 Å between them as it is. No layer has free carriers. The defect has the lowest form that a search found near its site, from starts that were built by rule or proposed by learned potentials. It's named as it was built, and its bonds show what it became. Only a few of the added and near atoms have a hole. Most near ones were picked for a bond to an added atom or for the largest change of their potential in our DFT code, so they aren't typical. Each charge has the spin that a search for lower electronic states found in our DFT code, and keeps it with the hole. Of the charges that stayed at the defect, those given are up to three that HSE06 has lowest as the Fermi level crosses the gap of Si, with the one at its top, and the neutral one of a bare O vacancy. None under −4 was tried, and those over +4 only for some impurities and added protons. The defect's own images are removed by that model too, with static permittivities, and its cell is lined up with the clean stack at the far atoms. The PAW files are H, Hf_sv_GW, N, O and Si_GW. VASP's warning from BRMIX comes once, as a charged cell's run starts from neutral atoms' densities, and is harmless there. Where mixing didn't settle, a run went on by direct minimisation, and any error from FEXCP is that first try's.", "known_errors": "Against measurements, this study's HSE06 values (r²SCAN's at metals) were off on average by 0.32 eV (28.4%) in 55 shifts of atoms at interfaces or defects (with the right sign in 50 of the 51 of 0.3 eV or more), 0.33 eV (12.1%) in 16 shifts between layers (with the right sign in 16 of the 16 of 0.3 eV or more) and 0.42 eV (42% of a typical shift of 1 eV) in 38 lines counted from another element's or from a metal's Fermi level. Our marks are 25% with nine right signs in ten for each of the first two groups, and 0.5 eV for the third. By those, the first misses. Without GeO₂'s values, whose miss led us to change Ge's PAW file, the first group was 0.29 eV (26.6%) off, and the first misses. 49 more measured values have no calculated one. A measured peak's assignment to a bonding is itself often inferred, and some were measured on another shell, as Ga's and Ge's 3d. Of the shifts in the first two groups, Si's 36 were 0.20 eV (10.8%) off; O's 12 were 0.50 eV (32.1%) off. As a test of the frozen core, HSE06's shifts between gas molecules were set against all-electron ΔSCF in PySCF: Si 2p was, on average over 5 shifts, 0.26 eV (12%) too large; O 1s was, on average over 15 shifts, 0.02 eV (1%) off. In r²SCAN, a cell of twice the area moved six shifts in three clean stacks by up to 0.04 eV (4% of a shift of 1 eV), and a 4 × 4 mesh of k-points by up to 0.01. A shift between two layers includes this model's interface dipole. Its error can only be judged from the band offsets, which have the functional's own error too. Over this study's defects the size checks average 0.02, 0.03 and 0.07 eV at charges 0, ±1 and ±2 (about 9, 3 and 6% of the initial-state changes), though far-reaching forms have none. At ±3 and ±4, where few have one, the correction for the defect's images averages 0.4 eV (25%). No higher charge has one, so those are the least sure. ", "notes": ["An unpaired electron splits the lines of the atoms that it lies on, and the values are of the mean.", "A hole and its periodic images can pull an empty level under the filled ones, and the lowest state then has electrons in that level, which sudden photoemission need not put there. Where that happened or was likely, or the run didn't settle, the value is instead that of the state which direct minimisation reaches from the ground state's orbitals, with no empty bands, of which VASP warns. That is so in PBEsol for O140 in the clean stack, O263 in the clean stack and O231 in the clean stack.", "No value is given where it wasn't run, as r²SCAN's hole had drawn electrons into an empty level. That is so in HSE06 for Si96 in charge +1 and Si96 in charge 0.", "No value is given where the hole pulls an empty level under the filled ones, and draws electrons into it, which sudden photoemission need not do. That is so in r²SCAN and PBEsol for Si96 in charge +1, O106 in charge +1 and Si96 in charge 0."], "conventions": "A shift is positive where the binding energy is higher, and counts from a layer's mean line in the clean stack: Si 2p from that of the Si and O 1s from that of the amorphous SiO₂ between interfaces 1 and 2. A mean line is that of the layer's regular inner atoms, with their mean initial state and the mean screening of up to three of them. A shift's initial-state part is that of the core's Kohn–Sham level in the ground state, and its final-state part is the rest, which comes from how the hole is screened. Each binding energy is calculated as a difference from the same line in a gas, and put on an absolute scale by the measured Si 2p at 107.3 eV in SiH₄ (as given in Ozaki, arXiv:1607.05544, 2016) and O 1s at 539.9 eV in H₂O (as given in Huang, J. Chem. Theory Comput., 20, 7990, 2024). A shift uses no measured value. The valence edge of Si is its bulk's, at the layer's middle in the clean stack, in each functional's own bands, and a crystal's includes spin–orbit coupling. Its distance from this cell's last filled level is our DFT code's, with r²SCAN's for PBEsol. A measurement from the Fermi level is higher by that level's height over the edge. An IAO charge is an atom's charge in our DFT code's intrinsic atomic orbitals, in HSE06, without the hole. Atoms keep their numbers in the clean stack. A depth counts from the plane that divides two layers, which an interface's own atoms can lie on either side of. Interface 1 is the upper (001) face of Si under SiO₂. Interface 2 is the first interface of SiO₂ with HfO₂. Interface 3 is the second interface of SiO₂ with HfO₂. Interface 4 is the lower (001) face of Si under SiO₂. Added atoms follow the last. A change is an atom's binding energy with the defect, less its own in the clean stack. Places in Å count from the defect's centre, with z across the layers. In the model of the images the defect is three Gaussian charges of either sign, at that centre and 4 Å above and below it, which add up to its own and are fitted to the far atoms' levels. A size check is what a cell of twice the area, relaxed again, would add to a line's initial-state part, going by the potential at that atom in our DFT code's HSE06. The values don't include it.", "mean_lines_of_the_clean_stack": [{"line": "Si 2p", "layer": "Si", "inner_atoms": 61, "of_which_a_hole_counts_in_the_mean": 1, "shift_eV": "the zero", "Si 2p binding energy from the valence edge of Si, eV": {"HSE06": 99.12, "r²SCAN": 99.26, "PBEsol": 99.57}, "standard_deviation_of_their_initial_state_shifts_in_PBEsol_eV": 0.08, "slope_of_the_layer's_initial_state_shifts_along_z_in_PBEsol_eV_per_nm": -0.06, "part of the line that is screening by the other layers, in the continuum model, eV": 0.03}, {"line": "Si 2p", "layer": "amorphous SiO₂ between interfaces 1 and 2", "inner_atoms": 7, "of_which_a_hole_counts_in_the_mean": 3, "shift_eV": {"HSE06": 3.66, "r²SCAN": 3.75, "PBEsol": 3.36}, "Si 2p binding energy from the valence edge of Si, eV": {"HSE06": 102.78, "r²SCAN": 103.01, "PBEsol": 102.93}, "standard_deviation_of_their_initial_state_shifts_in_PBEsol_eV": 0.27, "slope_of_the_layer's_initial_state_shifts_along_z_in_PBEsol_eV_per_nm": -0.08, "part of the line that is screening by the other layers, in the continuum model, eV": -0.56}, {"line": "O 1s", "layer": "amorphous SiO₂ between interfaces 1 and 2", "inner_atoms": 15, "of_which_a_hole_counts_in_the_mean": 3, "shift_eV": "the zero", "O 1s binding energy from the valence edge of Si, eV": {"HSE06": 531.75, "r²SCAN": 532.05, "PBEsol": 532.21}, "standard_deviation_of_their_initial_state_shifts_in_PBEsol_eV": 0.22, "slope_of_the_layer's_initial_state_shifts_along_z_in_PBEsol_eV_per_nm": -0.08, "part of the line that is screening by the other layers, in the continuum model, eV": -0.54}, {"line": "O 1s", "layer": "amorphous HfO₂", "inner_atoms": 31, "of_which_a_hole_counts_in_the_mean": 3, "shift_eV": {"HSE06": -1.16, "r²SCAN": -1.21, "PBEsol": -1.13}, "O 1s binding energy from the valence edge of Si, eV": {"HSE06": 530.59, "r²SCAN": 530.84, "PBEsol": 531.08}, "standard_deviation_of_their_initial_state_shifts_in_PBEsol_eV": 0.3, "slope_of_the_layer's_initial_state_shifts_along_z_in_PBEsol_eV_per_nm": 0.18, "part of the line that is screening by the other layers, in the continuum model, eV": 0.01}, {"line": "Si 2p", "layer": "amorphous SiO₂ between interfaces 3 and 4", "inner_atoms": 9, "of_which_a_hole_counts_in_the_mean": 3, "shift_eV": {"HSE06": 3.77, "r²SCAN": 3.86, "PBEsol": 3.47}, "Si 2p binding energy from the valence edge of Si, eV": {"HSE06": 102.89, "r²SCAN": 103.12, "PBEsol": 103.05}, "standard_deviation_of_their_initial_state_shifts_in_PBEsol_eV": 0.35, "slope_of_the_layer's_initial_state_shifts_along_z_in_PBEsol_eV_per_nm": 0.25, "part of the line that is screening by the other layers, in the continuum model, eV": -0.54}, {"line": "O 1s", "layer": "amorphous SiO₂ between interfaces 3 and 4", "inner_atoms": 15, "of_which_a_hole_counts_in_the_mean": 3, "shift_eV": {"HSE06": 0.31, "r²SCAN": 0.31, "PBEsol": 0.29}, "O 1s binding energy from the valence edge of Si, eV": {"HSE06": 532.06, "r²SCAN": 532.36, "PBEsol": 532.5}, "standard_deviation_of_their_initial_state_shifts_in_PBEsol_eV": 0.26, "slope_of_the_layer's_initial_state_shifts_along_z_in_PBEsol_eV_per_nm": 0.25, "part of the line that is screening by the other layers, in the continuum model, eV": -0.55}], "the_same_atoms_in_the_clean_stack": [{"atom": "Si96", "place": "1.0 Å into the Si from interface 1", "bonds_angstrom": {"H107": 1.468, "Si87": 2.268, "Si88": 2.307, "Si95": 2.315}, "iao_charge": 0.09, "Si 2p shift, eV": {"HSE06": -0.3, "r²SCAN": -0.28, "PBEsol": -0.31}, "parts_of_PBEsol's_shift_eV": {"initial_state": -0.52, "final_state": 0.21}}, {"atom": "O106", "place": "1.2 Å into the amorphous SiO₂ from interface 1", "bonds_angstrom": {"Si145": 1.661, "Si95": 1.721}, "bond_angles_degrees": [144], "iao_charge": -0.88, "O 1s shift, eV": {"HSE06": -0.65, "r²SCAN": -0.65, "PBEsol": -0.66}, "parts_of_PBEsol's_shift_eV": {"initial_state": 0.31, "final_state": -0.97}}], "with_the_defect": [{"charge": "+1", "net_spin_moment_mu_B": 0, "Fermi levels at which our DFT code's HSE06 has it lowest of the charges that stayed at the defect, in eV over the valence edge of Si where that layer comes nearest, in a gap of 1.13 eV": [0.0, 0.4], "place": "1.3 Å into the Si from interface 1", "atoms_with_a_hole": [{"atom": "Si96", "which": "0.0 Å from the defect's centre", "place": "1.3 Å into the Si from interface 1", "bonds_angstrom": {"Si87": 2.25, "Si88": 2.265, "Si95": 2.298}, "bond_angles_degrees": [108, 116, 135], "iao_charge": 0.24, "size_check_eV": -0.04}, {"atom": "O106", "which": "2.8 Å from the defect's centre", "place": "1.0 Å into the amorphous SiO₂ from interface 1", "bonds_angstrom": {"Si145": 1.654, "Si95": 1.688}, "bond_angles_degrees": [153], "iao_charge": -0.89, "O 1s shift, eV": {"HSE06": -0.22}, "change_eV": {"HSE06": 0.43}, "size_check_eV": 0.0}], "near_atoms_angstrom": {"Si96": [0.0, 0.0, 0.0], "Si87": [-0.97, 1.93, -0.63], "Si88": [1.99, -1.01, -0.39], "Si95": [-1.42, -1.58, 0.88], "O106": [-0.64, -1.38, 2.37], "Si80": [0.51, -2.31, -1.8], "Si79": [-2.32, 0.4, -1.85], "O161": [1.29, 0.55, 3.1], "Si71": [-0.89, -0.94, -3.15], "Si145": [0.08, -0.46, 3.54], "Si84": [-3.5, -0.86, -0.19], "Si85": [-0.9, -3.56, -0.36], "Si75": [3.23, 0.43, -1.77], "Si78": [0.49, 3.22, -1.88], "Si93": [-2.63, 2.99, 0.64], "Si72": [1.83, 1.77, -3.15], "Si91": [2.87, -2.67, 1.17]}, "PBEsol's initial-state changes of the near atoms' lines, with no hole, eV": {"Si96 2p": 1.48, "Si87 2p": 0.82, "Si88 2p": 0.49, "Si95 2p": 0.37, "O106 1s": 0.47, "Si80 2p": 0.48, "Si79 2p": 0.61, "O161 1s": 0.38, "Si71 2p": 0.4, "Si145 2p": 0.13, "Si84 2p": 0.35, "Si85 2p": 0.28, "Si75 2p": 0.35, "Si78 2p": 0.39, "Si93 2p": 0.47, "Si72 2p": 0.31, "Si91 2p": 0.36}}, {"charge": "0", "net_spin_moment_mu_B": 1, "hirshfeld_spins_in_dft's_HSE06": {"Si96": 0.46}, "Fermi levels at which our DFT code's HSE06 has it lowest of the charges that stayed at the defect, in eV over the valence edge of Si where that layer comes nearest, in a gap of 1.13 eV": [0.41, 0.72], "place": "1.1 Å into the Si from interface 1", "atoms_with_a_hole": [{"atom": "Si96", "which": "0.0 Å from the defect's centre", "place": "1.1 Å into the Si from interface 1", "bonds_angstrom": {"Si87": 2.256, "Si88": 2.276, "Si95": 2.291}, "bond_angles_degrees": [102, 114, 131], "iao_charge": -0.07, "size_check_eV": -0.03}, {"atom": "O106", "which": "2.9 Å from the defect's centre", "place": "1.2 Å into the amorphous SiO₂ from interface 1", "bonds_angstrom": {"Si145": 1.653, "Si95": 1.713}, "bond_angles_degrees": [142], "iao_charge": -0.89, "O 1s shift, eV": {"HSE06": -0.69, "r²SCAN": -0.69, "PBEsol": -0.71}, "parts_of_PBEsol's_shift_eV": {"initial_state": 0.32, "final_state": -1.03}, "change_eV": {"HSE06": -0.05, "r²SCAN": -0.04, "PBEsol": -0.05}, "parts_of_PBEsol's_change_eV": {"initial_state": 0.01, "final_state": -0.06}, "size_check_eV": -0.01}], "near_atoms_angstrom": {"Si96": [0.0, 0.0, 0.0], "Si87": [-1.07, 1.74, -0.96], "Si88": [1.85, -1.15, -0.66], "Si95": [-1.4, -1.69, 0.66], "O106": [-0.71, -1.67, 2.23], "O161": [1.26, 0.36, 2.94], "Si79": [-2.41, 0.24, -2.14], "Si80": [0.45, -2.46, -2.07], "Si145": [0.04, -0.66, 3.31], "Si84": [-3.53, -1.04, -0.45], "Si71": [-0.96, -1.1, -3.41], "Si75": [3.14, 0.25, -2.04], "Si78": [0.39, 3.05, -2.17], "Si237": [1.46, 2.0, 2.93], "Si85": [-0.97, -3.69, -0.61], "O100": [2.5, 2.36, 1.76], "Si93": [-2.68, 2.83, 0.32]}, "PBEsol's initial-state changes of the near atoms' lines, with no hole, eV": {"Si96 2p": 0.28, "Si87 2p": 0.27, "Si88 2p": 0.03, "Si95 2p": -0.09, "O106 1s": 0.01, "O161 1s": 0.13, "Si79 2p": 0.12, "Si80 2p": 0.01, "Si145 2p": -0.04, "Si84 2p": 0.01, "Si71 2p": 0.01, "Si75 2p": 0.02, "Si78 2p": 0.04, "Si237 2p": 0.05, "Si85 2p": -0.04, "O100 1s": -0.01, "Si93 2p": 0.03}}, {"charge": "−1", "net_spin_moment_mu_B": 0, "Fermi levels at which our DFT code's HSE06 has it lowest of the charges that stayed at the defect, in eV over the valence edge of Si where that layer comes nearest, in a gap of 1.13 eV": [0.72, 1.13], "place": "0.5 Å into the Si from interface 1", "new_bonds_angstrom": {"Si96–Si145": 2.47}, "atoms_with_a_hole": [{"atom": "Si96", "which": "0.0 Å from the defect's centre", "place": "0.5 Å into the Si from interface 1", "bonds_angstrom": {"Si88": 2.313, "Si95": 2.326, "Si87": 2.338, "Si145": 2.47}, "iao_charge": -0.17, "Si 2p shift, eV": {"HSE06": -1.01, "r²SCAN": -0.98, "PBEsol": -0.89}, "parts_of_PBEsol's_shift_eV": {"initial_state": -0.95, "final_state": 0.06}, "change_eV": {"HSE06": -0.71, "r²SCAN": -0.7, "PBEsol": -0.58}, "parts_of_PBEsol's_change_eV": {"initial_state": -0.43, "final_state": -0.15}, "size_check_eV": 0.0}, {"atom": "O106", "which": "2.8 Å from the defect's centre", "place": "1.3 Å into the amorphous SiO₂ from interface 1", "bonds_angstrom": {"Si95": 1.661, "Si145": 1.868}, "bond_angles_degrees": [118], "iao_charge": -0.9, "O 1s shift, eV": {"HSE06": -2.62, "r²SCAN": -2.57, "PBEsol": -2.44}, "parts_of_PBEsol's_shift_eV": {"initial_state": -1.01, "final_state": -1.43}, "change_eV": {"HSE06": -1.97, "r²SCAN": -1.93, "PBEsol": -1.78}, "parts_of_PBEsol's_change_eV": {"initial_state": -1.32, "final_state": -0.46}, "size_check_eV": -0.02}], "near_atoms_angstrom": {"Si96": [0.0, 0.0, 0.0], "Si88": [1.7, -1.07, -1.14], "Si95": [-1.57, -1.7, 0.21], "Si87": [-1.03, 1.66, -1.28], "Si145": [-0.01, -0.39, 2.44], "O106": [-1.12, -1.76, 1.8], "O161": [1.31, 0.67, 2.74], "O213": [-1.18, 0.61, 3.01], "Si80": [0.37, -2.37, -2.61], "Si79": [-2.42, 0.32, -2.6], "Si237": [1.49, 2.25, 2.52], "O100": [2.43, 2.53, 1.23], "Si91": [2.71, -2.72, 0.3], "Si84": [-3.62, -0.99, -0.98], "O164": [0.08, 3.04, 2.41], "Si93": [-2.7, 2.83, -0.15], "Si85": [-1.06, -3.6, -1.18]}, "PBEsol's initial-state changes of the near atoms' lines, with no hole, eV": {"Si96 2p": -0.43, "Si88 2p": -0.37, "Si95 2p": -0.93, "Si87 2p": 0.02, "Si145 2p": -0.85, "O106 1s": -1.32, "O161 1s": -1.36, "O213 1s": -0.83, "Si80 2p": -0.33, "Si79 2p": -0.15, "Si237 2p": -0.82, "O100 1s": -0.46, "Si91 2p": -0.31, "Si84 2p": -0.36, "O164 1s": -0.48, "Si93 2p": -0.25, "Si85 2p": -0.47}}], "agreement_of_the_functionals_on_the_changes": {"margin": 0.1, "all methods": {"on_each_atom's_sign": {"agree": 2, "disagree": 0, "too_close_to_tell": 1}, "on_each_pair's_order": {"agree": 3, "disagree": 0}}, "r²SCAN against HSE06": {"on_each_atom's_sign": {"agree": 2, "disagree": 0, "too_close_to_tell": 1}, "on_each_pair's_order": {"agree": 3, "disagree": 0}, "mean_difference": 0.02, "mean_absolute_difference_as_percent_of_the_mean_size": 2.2, "mean_absolute_difference_in_changes_between_atoms_as_percent_of_their_mean_size": 1.6}, "PBEsol against HSE06": {"on_each_atom's_sign": {"agree": 2, "disagree": 0, "too_close_to_tell": 1}, "on_each_pair's_order": {"agree": 3, "disagree": 0}, "mean_difference": 0.107, "mean_absolute_difference_as_percent_of_the_mean_size": 11.7, "mean_absolute_difference_in_changes_between_atoms_as_percent_of_their_mean_size": 9.9}}, "median minutes for one hole on 32 CPUs, with each functional starting from the last one's orbitals": {"PBEsol": 8.6, "r²SCAN": 11.5, "HSE06": 60.4}, "run_times": ["single points of the ground state in VASP, in PBEsol, then r²SCAN, then HSE06, 4 runs (290 to 291 atoms): 3,474 to 8,692 s each on 32 vCPUs (AMD EPYC, Intel Xeon).", "single points with a core hole in VASP, in PBEsol, then r²SCAN, then HSE06, 22 runs (290 to 291 atoms): 2,937 to 11,196 s each on 32 vCPUs (AMD EPYC, Intel Xeon).", "single points with a core hole and no empty bands in VASP, from PBEsol's ground state, in PBEsol, 3 runs (291 atoms): 565 to 621 s each on 32 vCPUs (Intel Xeon).", "single points with a core hole in VASP, in PBEsol, then r²SCAN, 2 runs (290 atoms): 2,502 to 3,070 s each on 32 vCPUs (AMD EPYC)."]}